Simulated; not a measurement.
{"formula": "Ba5V5O14", "space_group": "C2/m", "property": "a calculation that gave no result", "of": {"calculation": "a core-hole calculation", "settings": {"element": "V", "functional": "hse06"}}, "method": {"name": "a core-hole calculation in HSE06, for the crystal as relaxed in r²SCAN+U (U = 1 eV on V)", "program": "dft"}, "notes": ["The remaining notes are on the crystal's structure and ground state.", "In our tests on oxides, the gap in r²SCAN with a U missed measured ones by 0.5 eV on average, and was about as often too wide as too narrow.", "r²SCAN+U can choose the wrong magnetic order, or give one to a crystal that really has none.", "With a U, an order of the d orbitals can distort a crystal far more than it really does."], "caution": "The crystal's structure or ground state is in some doubt; see the notes after the results.", "structure": {"cell": {"a": 10.06, "b": 5.773, "c": 12.056, "beta": 90.17}, "sites": [["Ba", "2a", 0, 0, 0], ["Ba", "4i", 0.3331, 0, 0.5701], ["Ba", "4i", 0.3337, 0, 0.2395], ["V", "2c", 0, 0, 0.5], ["V", "4i", 0.0019, 0, 0.2873], ["V", "4i", 0.3324, 0, 0.8689], ["O", "4i", 0.1545, 0, 0.3963], ["O", "4i", 0.1696, 0, 0.816], ["O", "4i", 0.3332, 0, 0.0091], ["O", "8j", 0.0761, 0.2268, 0.6016], ["O", "8j", 0.0861, 0.2554, 0.1839]], "relaxed_in": "r²SCAN+U (U = 1 eV on V)", "starting_structure": "a calculated one from the Materials Project"}, "ground_state": {"method": "r²SCAN+U", "program": "dft", "energy_above_hull_meV_per_atom": 3, "magnetic_order": "ferromagnetic", "kind_of_order_is_decided_in_this_method": false}, "notes_on_the_results": {"notes": ["The DFT code gave no binding energy, since with the hole the supercell's moments or occupations changed by more than it allows for a hole.", "The remaining notes are on the crystal's structure and ground state.", "The crystal's structure is within 0.1 Å of space group P-3m1.", "The crystal's relaxation began in space group P-3m1 with 24 atoms in the primitive cell, and didn't keep that symmetry.", "The lowest calculated mixture of competing phases rests on the fitted energy of V, with which that metal's compounds are usually off by 0.1 eV for each of its atoms, and seldom by over 0.3. Alloys and other metal-rich compounds of V are left out in r²SCAN+U, and one of them might lower the mixture.", "The magnetic order is undecided, since the lowest states are too close to rank with confidence."]}, "run_times": {"this_calculation": ["HSE06 single point (24 atoms, 24 k-points, spin-polarised): 8.2 min on 16 vCPUs (AMD EPYC).", "PBEsol+U DFPT permittivity and Born charges with their ground state (24 atoms, 96 k-points, 256-point k-mesh for the field's response in a reduced basis, spin-polarised): 13 min on 32 vCPUs (AMD EPYC).", "pydefect, image-charge correction: 2 s on 4 vCPUs (Intel Xeon).", "HSE06 ΔSCF core-level binding energy from a ground state and a core-hole run, with its final state rejected (72 atoms, 8 k-points, spin-polarised): 2.0 h on 32 vCPUs (AMD EPYC).", "Together these used 74 vCPU-hours."]}}